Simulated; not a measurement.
{"formula": "LaSiBO5", "space_group": "P3_1", "property": "vacancy", "of": {"defect": "La vacancy", "charge": 0}, "method": {"name": "r²SCAN supercell, relaxed in a fixed cell", "program": "dft", "known_error": "In 25 pure metals the vacancy's energy was 0.3 eV from the measured one on average and up to 1.1 eV off, and five vacancies other than O's in compounds with a gap were 0.2 to 1.1 eV too low; no alloy or metallic compound was checked, and of magnetic compounds only two oxides, whose O vacancies were 0.3 and 0.9 eV too high."}, "notes": ["It is in a supercell of 72 atoms that repeats every 9.6 Å.", "In the compound the chemical potential of La is at most its element's, and wherever it is lower, the vacancy costs less by as much.", "Only the neutral defect was calculated, though in a crystal with a gap a charged one may cost less.", "The remaining notes are on the crystal's structure and ground state.", "The gap in r²SCAN is typically 20 to 30% too narrow, by our tests."], "caution": "Some of these results are doubtful; see the notes after them.", "structure": {"cell": {"a": 6.89, "c": 6.738}, "sites": [["La", "3a", -0.0008, 0.4093, 0], ["Si", "3a", -0.002, 0.4135, 0.5016], ["B", "3a", 0.1011, 0.1133, 0.3123], ["O", "3a", -0.0513, 0.9476, 0.4518], ["O", "3a", 0.1348, 0.6068, 0.6611], ["O", "3a", 0.1532, 0.3465, 0.361], ["O", "3a", 0.3324, 0.1414, 0.3137], ["O", "3a", 0.5458, 0.3987, 0.6716]], "relaxed_in": "r²SCAN", "starting_structure": "a measured one from the Crystallography Open Database"}, "values": {"formation_energy_with_its_atom_put_in_its_element_eV": 15.5, "the_same_with_no_atom_moved_eV": 17.05, "element_as": "double hcp La (space group P6_3/mmc)", "change_of_net_moment_muB": 1.0}, "ground_state": {"method": "r²SCAN", "program": "dft", "energy_above_hull_meV_per_atom": 0, "magnetic_order": "none"}, "notes_on_the_results": {"notes": ["Relaxing moves the nearest atoms: 9 O by between 0.36 Å inwards and 0.43 Å outwards. That counts only the distance from the site, and the whole move is up to 1.19 Å. The distances that shorten by 0.4 Å or more, to under 3.6 Å, are 1 O–O from 2.98 to 1.48 Å, 1 La–O from 3.80 to 3.07 Å, 1 O–Si from 3.27 to 2.57 Å, 1 O–Si from 4.13 to 2.84 Å, 1 O–O from 3.57 to 3.13 Å, 1 O–O from 4.11 to 3.16 Å and 3 more, which may include new bonds. One further O atom moves by 0.6 Å.", "The crystal's gap in r²SCAN is 5.19 eV, and the vacancy leaves 1.0 empty states in it, about 0.5 eV above the valence band, and 2.0 empty states in it, about 3.7 eV above the valence band. Further empty levels lie down to about 0.2 eV under the conduction band.", "Many real oxides, nitrides and halides trap a hole on one or two anions beside a cation's vacancy, and a functional without exact exchange tends to spread it. So such a vacancy's empty levels may lie much deeper in the gap, and nothing here shows that it is a shallow acceptor.", "A learned potential (PET-OMat) gave DFT its first guess. It also pushed the atoms around this vacancy to look for other minima, and the lowest that it reached in that way led DFT to the form that counts. Such a search can miss a still lower one. Eight further starting structures for DFT had a new bond between two of the vacancy's anions, or one anion moved into the empty site. Those gave no clearly lower form. Also relaxed: the same site from its first guess, 0.46 eV higher (its largest move is O's 0.33 Å and its shortest new contact is La–O at 2.90 Å); the same site from a starting structure with an anion in the empty site, 0.48 eV higher (its largest move is O's 1.57 Å and its shortest new contact is O–O at 1.33 Å); the same site from a starting structure with an anion in the empty site, 1.15 eV higher (its largest move is O's 2.56 Å, its shortest new contact is O–O at 1.34 Å and its highest filled level lies about 0.6 eV above the valence band); the same site from a starting structure with an anion in the empty site, 1.32 eV higher; the same site from a starting structure with bonded anions, 1.94 eV higher.", "The remaining notes are on the crystal's structure and ground state.", "The crystal's relaxation moved far from the starting structure."]}, "run_times": {"this_property": ["The learned potential PET-OMat, relaxations of a supercell with a vacancy (71 atoms, 1 defect position): 3.0 min on 16 vCPUs (AMD EPYC).", "r²SCAN relaxation in a fixed cell, 24 runs (9 k-points): from 29 s (72 atoms, 7 steps) to 2.2 min (71 atoms, spin-polarised, 13 steps) on 16 vCPUs (AMD EPYC), summing to 28 min.", "r²SCAN single point, 34 runs (71 atoms, spin-polarised): from 25 s (9 k-points) to 1.7 min (3×3×3 k-mesh) on 16 vCPUs, summing to 18 min.", "r²SCAN single point (24 atoms, 81 k-points): 17 s on 4 vCPUs (AMD EPYC).", "r²SCAN single point (24 atoms, 3×3×3 k-mesh): 14 s on 4 vCPUs (Intel Xeon Platinum 8488C).", "Together these used 13 vCPU-hours.", "Its runs, timed or not, include those on the perfect crystal, but not any shared ones behind its element's energy."]}}